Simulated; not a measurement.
{"film": "amorphous Sn–Zn oxide (Sn:Zn = 1:2)", "defect": "one H in an oxygen vacancy", "series": "Single H atoms in oxygen vacancies in amorphous Sn–Zn oxide (Sn:Zn = 1:2), from site to site", "method": "Plane-wave PAW DFT in our DFT code, at the one k-point (¼, ¼, ¼) and at the film's own fixed lattice. r²SCAN found the structures, with the middle of a smooth cutoff at 330 eV in the searches and then at 540 eV. HSE06, DD-PBE0 and HISS are single points at those structures, at 510 eV. DD-PBE0 has 1/ε∞ = 0.269 of exact exchange, by the film's calculated ε∞, and HISS is a double range-separated hybrid. An even number of electrons was relaxed without spin, and then tested for a lower magnetic state in r²SCAN, but in the hybrids only at saddles with a narrow gap. \"HSE06, relaxed\" is no single point, but has each structure converged again in HSE06. At each charge DFT relaxed starting structures about the site, and for a full shell that stayed there a learned potential proposed more. The lowest form at the site was taken, which needn't be the lowest in the cell. Where hops were searched, it then settled, step by step, into any lower minimum that it reaches with its electrons kept, either over less than 0.2 eV or, if that minimum is no hop away, by a way no higher than its lowest hop. Values are for the settled form unless they say otherwise. Only forms with the H on metal were searched, and a hydroxyl beside trapped electrons may lie lower, as one did by 1.1 eV in r²SCAN in a cell of amorphous SnO₂. Further electrons count as the defect's if a metal within 4.2 Å of the H has a good share of them, so their trap may be a new bond beside it. Some starts at −1 moved metals, an O or the H by 1 to 3 Å to make room for one, and how fast such a form arises is unknown. The learned potential followed up only the first round of those starts, and only where that gave a new or lower form. A formation energy has the Fermi level at the conduction edge, counts O from ½O₂ and H from ½H₂ at rest, and has Kumagai and Oba's correction for a charge's images. A level (q/q′) is the Fermi level at which those charges tie. Levels are counted from the same method's conduction edge in the perfect cell, with its atoms at rest, so a negative one is in the gap and a positive one in the band. That edge is at Γ, from a 2×2×2 mesh. Electrons that spread over more than a quarter of the atoms are the band's, and give no value. Atoms' shares and charges, lengths and harmonic wavenumbers are r²SCAN's. A free energy adds the ideal gas and three modes for each atom that comes or goes, and no other change in the film's vibrations or edges. To see whether the glass itself had relaxed, each full shell's form was undone, with any missing O put back in the best of up to 25 holes. A form one hop away wasn't, and may include such a gain. It's the end of one of the lowest few hops, and others may end lower. A metal counts as bonded to O and to H within 2.6 and 2.35 Å for Sn and 2.5 and 2.25 Å for Zn. A bond to O is broken or made if it passes that by 0.15 Å on both sides. Coordinates are in Å from the O, the vacant site, the H or the middle of two H.", "film's_making": "The film is modelled by 6 cubic and periodic cells of 154 atoms, with no surface and no hydrogen of their own. They're fully oxidised (Sn at +4, Zn at +2), so no cation dopes them, and they have no carriers. A learned potential cooled each from a melt, at 30 K/ps from 1,900 to 700 K, at no pressure. Its cations began mixed at random, and cells so small can't show whether they would separate. 1 more of this film's cells was dropped for beginning to crystallise. r²SCAN relaxed the cells to zero pressure, though a cube keeps a shear stress, mostly of 1 to 2 GPa, and aged them: it put a vacancy (neutral, and +2) or a proton at each O, or a hydride beside each metal atom, relaxed, undid that and relaxed again, and kept forms that were over 0.04 eV lower with no O–O or metal–metal bond. A wider search can still find lower ones. A sputtered or ALD film isn't made so, and its structure may differ.", "known_errors": "A random sample of defects was repeated, across some tens of amorphous oxides of In or Sn with various other cations. At the same structures, 34 r²SCAN levels differed in VASP by 0.03 eV, and 70 formation energies by 0.05 (root mean squares; 2 and 4% of the gap). From each method's conduction edge, 136 levels lay on average 0.53 eV higher in r²SCAN than in the RPA with G₀W₀'s edge, and 0.38 higher in HSE06 (20 and 14% of G₀W₀'s gap). DD-PBE0's and HISS's differed from the RPA's by 2 and 4% of it (root mean squares), though their gaps are 19 and 23% wider. None of those was a one-electron level, or that of a hydroxyl's own search. The following tests are of the same methods in amorphous In–Ga–Zn oxides, and not in this film. At 34 sites r²SCAN's search was repeated with twice the effort and another seed. Of their 60 forms, 49 kept their energy within 0.05 eV. Seven came out lower, by up to 0.4 eV (about 30% of r²SCAN's gap), and four higher, by up to 0.75. Forms in five compositions were relaxed again in cells eight times as large, in r²SCAN at the lower cutoff and with no new search. Some bare vacancies then gave their electrons to the band, and fell by 0.4 to 1.5 eV (30% of r²SCAN's gap or more), so the small cell can hold forms that a film wouldn't. They were all three neutral ones whose filled level lay within 0.3 eV of the conduction edge, three of 13 from there to 0.7, and seven of nine at +1 within 0.6, but none of 13 deeper forms. With electrons kept at the defect, 39 levels moved by 0.05 eV (root mean square; 4% of that gap), and 81 formation energies by 0.06, but 20 others, in which more than five atoms move over 0.5 Å, by 0.18 (15%). Those tests were made before starts that rearrange the film were added at −1. With about twice the starts, that form's energy then stayed within 0.05 eV at 11 of 16 sites, fell at two, by up to 0.7 eV (about half of r²SCAN's gap), and rose at three, by up to 0.5. In cells eight times as large, 20 forms with two electrons trapped beside one H were relaxed again too. Five of the nine whose filled level lay over r²SCAN's conduction edge or within 0.3 eV of it gave them to the band, but none of 11 deeper ones. With their electrons kept, their levels moved by 0.05 eV (root mean square; 3% of r²SCAN's gap).", "lab_check": "Nothing that this method gives for defects in this film has been checked against measurements. Against six measured amorphous oxides with Sn or Mg, HSE06's gaps were on average 31% too narrow, and HISS's and DD-PBE0's 12 and 15% off (root mean squares). What follows is of the same method in oxides of In, Ga and Zn alone. We found no measured thermodynamic level or formation energy of this defect in an amorphous film, so those and their trends with composition are unchecked. In crystalline ZnO, r²SCAN makes H on an O site a shallow donor, as is observed. Five of hydrogen's harmonic wavenumbers in crystalline ZnO and In₂O₃ were 5.3% from measured ones in r²SCAN (root mean square, with the stretches' anharmonicity taken out), which just misses our bar of 5%. This defect's two were 8% low and 5% high. HSE06's gap of amorphous InGaZnO₄ is 21% under measured ones, and DD-PBE0's and HISS's are 8 to 9% over.", "cell": {"atoms": "Sn22 Zn44 O88", "side_Å": 12.62, "film's_density_g/cm³": 5.98}, "site": "cell 5, site 130 (Sn2Zn), an O that was chosen at random, apart from its cell's others", "that_O_in_the_perfect_film": {"its_metals_(and_how_many_O_each_has)": "Sn at 1.99 Å (5 O), Sn at 2.03 Å (6 O), Zn at 2.03 Å (5 O)", "Bader_charge_e": -1.28, "electron's_potential_energy_over_the_mean_at_O_eV": -0.15, "atoms_within_3.5_Å_xyz": "O 0.00 0.00 0.00; Sn -1.34 -1.35 -0.57; Sn -0.24 2.01 0.09; Zn 1.18 -0.35 1.62; O 1.39 1.89 1.27; O -2.86 -0.09 -0.10; O -0.48 -0.76 2.74; O 0.10 -2.73 -1.01; O -1.45 1.99 -1.56; O 2.25 -0.85 -1.68; O -1.66 2.16 1.53; O 2.30 -1.87 1.09; O 1.61 2.26 -1.61; O -2.26 -2.47 0.86"}, "cell's_gap_eV": {"r²SCAN": 1.12, "HSE06": 2.26, "DD-PBE0": 3.14, "HISS": 3.18, "HSE06, relaxed": 2.33}, "calculated_static_permittivity_in_the_correction": 14.5, "charges": [{"charge": "+1", "starting_structures": "24", "hydrogen_is": "H on metal", "hydrogen": [{"nearest_O_Å": 2.669, "its_metals": "Sn at 1.82 Å (4 O), Sn at 2.18 Å (5 O)", "Bader_charge_e": -0.44}], "from_the_chosen_site_Å": 0.23, "film's_change": {"furthest_move": "O by 0.22 Å"}, "atoms_within_3.5_Å_xyz": "H 0.00 0.00 0.00; Sn -1.20 -1.31 -0.39; Sn -0.04 2.17 0.23; Zn 1.47 -0.33 1.96; O -2.67 0.00 0.14; O 1.51 1.72 1.43; O -1.25 2.03 -1.37; O 0.24 -2.66 -0.83; O 2.32 -0.76 -1.42; O -0.28 -0.67 2.86; O -1.45 2.22 1.67; O 1.71 2.26 -1.35; O 2.43 -1.83 1.27; O -2.07 -1.45 -2.19; O -2.12 -2.41 1.04; Zn 2.36 0.81 -2.44", "H's_wavenumbers_cm⁻¹": [1468, 803, 594], "formation_energy_eV": {"r²SCAN": 3.42, "HSE06": 3.51, "DD-PBE0": 3.93, "HISS": 4.19, "HSE06, relaxed": 3.56}, "of_which_the_images'_correction_in_r²SCAN_eV": 0.11, "a_lower_form_one_hop_away": {"hop": "from H on metal to a hydroxyl", "barrier_in_r²SCAN_eV": 1.1, "formation_energy_eV": {"r²SCAN": 3.08, "HSE06": 3.15, "DD-PBE0": 3.58, "HISS": 3.92, "HSE06, relaxed": 3.2}}, "to_add_for_a_free_energy_eV": {"for its H, against 0.05 bar of H₂": {"100 °C": 0.29, "250 °C": 0.41}, "note": "Those two gases can't be in equilibrium together. In H₂, water sets a far lower potential for O, which wasn't calculated."}}, {"charge": "0", "starting_structures": "7, of which 3 gave electrons to the conduction band", "hydrogen_is": "H on metal", "hydrogen": [{"nearest_O_Å": 2.482, "its_metals": "Sn at 1.71 Å (4 O)", "Bader_charge_e": -0.32}], "trapped_electrons": {"of_the_highest_filled_level": "Sn with 4 O has 28% (and gains 0.60 e), Zn with 4 O has 4% (and gains 0.07 e)", "closest_of_those_metals": "Sn–Zn at 3.00 Å, against 3.52 in the perfect film"}, "from_the_chosen_site_Å": 0.5, "film's_change": {"furthest_move": "O by 1.23 Å", "move_over_0.5_Å": "3 O, 1 Sn and 1 Zn", "bonds_broken": "1 Zn–O", "bonds_made": "3 Zn–O"}, "trapped_electrons'_Kohn–Sham_level_eV": {"r²SCAN": -0.35, "HSE06": -0.96, "DD-PBE0": -1.77, "HISS": -1.5, "HSE06, relaxed": -0.94}, "formation_energy_eV": {"r²SCAN": 4.78, "HSE06": 4.67, "DD-PBE0": 4.71, "HISS": 5.1, "HSE06, relaxed": 4.66}}, {"charge": "−1", "starting_structures": "67, of which 46 gave electrons to the conduction band, 2 trapped their charge elsewhere in the film and 1 went to another place or bonding", "hydrogen_is": "H on metal", "hydrogen": [{"nearest_O_Å": 2.294, "its_metals": "Sn at 1.70 Å (4 O)", "Bader_charge_e": -0.25}], "trapped_electrons": {"of_the_highest_filled_level": "Sn with 3 O has 13% (and gains 0.99 e), Zn with 3 O has 7% (and gains 0.26 e)", "closest_of_those_metals": "Sn–Zn at 2.58 Å, against 3.52 in the perfect film"}, "from_the_chosen_site_Å": 0.44, "film's_change": {"furthest_move": "Sn by 1.56 Å", "move_over_0.5_Å": "2 Sn, 9 O and 5 Zn", "bonds_broken": "1 Sn–O and 3 Zn–O", "bonds_made": "2 Sn–O and 7 Zn–O"}, "atoms_within_3.5_Å_xyz": "H 0.00 0.00 0.00; Sn -1.06 -1.21 -0.52; O 1.49 1.54 0.82; Zn 1.57 -0.12 1.80; O -0.96 1.73 -1.61; O 0.42 -2.63 -0.85; O -2.87 -0.09 -0.38; O 2.45 -0.61 -1.43; O -0.01 -0.70 2.85; Zn -2.35 1.78 -0.41; O -1.60 2.27 1.51; O -2.01 -2.25 0.96; O 2.53 -1.75 1.29; O -1.85 -1.61 -2.37; Sn 0.34 2.99 1.63", "H's_wavenumbers_cm⁻¹": [1949, 667, 476], "trapped_electrons'_Kohn–Sham_level_eV": {"r²SCAN": -0.87, "HSE06": -1.73, "DD-PBE0": -2.57, "HISS": -2.4, "HSE06, relaxed": -1.76}, "formation_energy_eV": {"r²SCAN": 4.55, "HSE06": 4.32, "DD-PBE0": 3.99, "HISS": 4.57, "HSE06, relaxed": 4.26}, "of_which_the_images'_correction_in_r²SCAN_eV": 0.07, "to_add_for_a_free_energy_eV": {"note": "Those two gases can't be in equilibrium together. In H₂, water sets a far lower potential for O, which wasn't calculated."}}], "level_(+1/−1)_from_the_conduction_edge_eV": {"r²SCAN": 0.57, "HSE06": 0.4, "DD-PBE0": 0.03, "HISS": 0.19, "HSE06, relaxed": 0.35}, "that_level_with_the_lower_forms_one_hop_away_eV": {"r²SCAN": 0.74, "HSE06": 0.58, "DD-PBE0": 0.21, "HISS": 0.32, "HSE06, relaxed": 0.53}, "stable_charge_at_the_conduction_edge,_before_any_hop": {"r²SCAN": "+1", "HSE06": "+1", "DD-PBE0": "+1", "HISS": "+1", "HSE06, relaxed": "+1"}, "those_methods_agree_on_it": true, "formation_energy_of_this_site's_vacancy_with_no_H,_before_any_settling_elsewhere,_by_charge_eV": {"+2": {"r²SCAN": 4.49, "HSE06": 4.84, "DD-PBE0": 5.66, "HISS": 6.01, "HSE06, relaxed": 4.91}, "0": {"r²SCAN": 3.47, "HSE06": 3.31, "DD-PBE0": 3.37, "HISS": 3.79, "HSE06, relaxed": 3.31}}, "energy_of_filling_it_from_H₂,_for_each_H,_with_electrons_at_the_conduction_edge_eV": {"from charge 0 to +1": {"r²SCAN": -0.05, "HSE06": 0.2, "DD-PBE0": 0.55, "HISS": 0.39, "HSE06, relaxed": 0.24}, "from charge +2 to +1": {"r²SCAN": -1.07, "HSE06": -1.33, "DD-PBE0": -1.73, "HISS": -1.82, "HSE06, relaxed": -1.36}}, "notes": ["At charge 0, in r²SCAN, the highest filled level lies over the conduction edge or within 0.6 eV of it, so in a larger cell the band may take its electrons."], "note_on_the_runs": "A run of rough relaxations has up to four, with the time of all and the steps of the longest.", "run_times": ["rough r²SCAN relaxations of a search, in our DFT code, 41 runs (154 atoms): 73 to 1,392 s each on 4 vCPUs (AMD EPYC, Intel Xeon).", "relaxations with a learned potential, and not DFT, 2 runs (154 atoms): 6 to 7 s each on one shared H100.", "r²SCAN relaxation and single point, in our DFT code, 4 runs (154 atoms): 147 to 548 s each on 8 vCPUs (AMD EPYC).", "single points in HSE06, DD-PBE0, HISS, with the search for lower states, in our DFT code, 4 runs (154 atoms): 36 to 100 s each on one H100.", "HSE06 relaxation and single point, in our DFT code, 4 runs (154 atoms): 20 to 45 s each on one H100.", "r²SCAN force constants by finite differences, in our DFT code, 3 runs (154 atoms): 167 to 214 s each on 8 vCPUs (AMD EPYC).", "the molecule O₂ in each method, in our DFT code (2 atoms): 188 s on 8 vCPUs (Intel Xeon).", "the molecule H₂ in each method, in our DFT code (2 atoms): 237 s on 8 vCPUs (Intel Xeon).", "single points in r²SCAN, HSE06, DD-PBE0, HISS, with the search for lower states, in our DFT code (154 atoms): 103 s on one H100.", "single points in HSE06, with the search for lower states, in our DFT code (154 atoms): 34 s on one H100."]}